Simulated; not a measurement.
{"formula": "C20H10F8N2", "space_group": "P2_1", "property": "electric field gradients and quadrupole couplings", "method": {"name": "r²SCAN+rVV10", "program": "dft", "known_error": "In our tests on 74 crystals, 83 quadrupole couplings of various elements lay typically 10% from the measured ones, and within 25% four times in five, though small ones can be far off."}, "notes": ["The gradients are for atoms at rest. Vzz is the tensor's principal value of largest size. A coupling is the size of eQVzz/h, for the isotope's tabulated quadrupole moment Q (Stone, IAEA, INDC(NDS)-0833, 2021). A site's number counts its element's sites in the structure's order.", "Our tests had no ²H, and no ¹⁴N in a molecule. Where water or a CH₃, NH₃ or NH₄ group turns, a measured coupling is an average, and can be far smaller.", "The remaining notes are on the crystal's structure and ground state.", "In a crystal of molecules, the gap in r²SCAN+rVV10 was typically 35 to 45% narrower than by G₀W₀ in our tests."], "values": {"sites": {"C1": {"Vzz_1e21_V_per_m2": 4.51, "asymmetry": 0.38}, "C2": {"Vzz_1e21_V_per_m2": 4.03, "asymmetry": 0.5}, "C3": {"Vzz_1e21_V_per_m2": 0.87, "asymmetry": 0.08}, "C4": {"Vzz_1e21_V_per_m2": 0.9, "asymmetry": 0.21}, "C5": {"Vzz_1e21_V_per_m2": 4.1, "asymmetry": 0.52}, "C6": {"Vzz_1e21_V_per_m2": 4.14, "asymmetry": 0.53}, "C7": {"Vzz_1e21_V_per_m2": 4.15, "asymmetry": 0.45}, "C8": {"Vzz_1e21_V_per_m2": 3.95, "asymmetry": 0.54}, "C9": {"Vzz_1e21_V_per_m2": 4.27, "asymmetry": 0.5}, "C10": {"Vzz_1e21_V_per_m2": 4.14, "asymmetry": 0.5}, "C11": {"Vzz_1e21_V_per_m2": 3.23, "asymmetry": 0.16}, "C12": {"Vzz_1e21_V_per_m2": 1.36, "asymmetry": 0.54}, "C13": {"Vzz_1e21_V_per_m2": -2.82, "asymmetry": 0.6}, "C14": {"Vzz_1e21_V_per_m2": 1.98, "asymmetry": 0.44}, "C15": {"Vzz_1e21_V_per_m2": 1.5, "asymmetry": 0.43}, "C16": {"Vzz_1e21_V_per_m2": 3.08, "asymmetry": 0.22}, "C17": {"Vzz_1e21_V_per_m2": 2.97, "asymmetry": 0.29}, "C18": {"Vzz_1e21_V_per_m2": 1.21, "asymmetry": 0.44}, "C19": {"Vzz_1e21_V_per_m2": -2.74, "asymmetry": 0.76}, "C20": {"Vzz_1e21_V_per_m2": 2.16, "asymmetry": 0.35}, "H1": {"Vzz_1e21_V_per_m2": 3.69, "asymmetry": 0.15, "isotope": "2H", "quadrupole_coupling_size_MHz": 0.255, "highest_NQR_line_MHz": 0.201}, "H2": {"Vzz_1e21_V_per_m2": 3.57, "asymmetry": 0.14, "isotope": "2H", "quadrupole_coupling_size_MHz": 0.247, "highest_NQR_line_MHz": 0.194}, "H3": {"Vzz_1e21_V_per_m2": 2.88, "asymmetry": 0.1, "isotope": "2H", "quadrupole_coupling_size_MHz": 0.199, "highest_NQR_line_MHz": 0.154}, "H4": {"Vzz_1e21_V_per_m2": 2.87, "asymmetry": 0.05, "isotope": "2H", "quadrupole_coupling_size_MHz": 0.198, "highest_NQR_line_MHz": 0.151}, "H5": {"Vzz_1e21_V_per_m2": 2.91, "asymmetry": 0.08, "isotope": "2H", "quadrupole_coupling_size_MHz": 0.201, "highest_NQR_line_MHz": 0.155}, "H6": {"Vzz_1e21_V_per_m2": 2.87, "asymmetry": 0.1, "isotope": "2H", "quadrupole_coupling_size_MHz": 0.199, "highest_NQR_line_MHz": 0.154}, "H7": {"Vzz_1e21_V_per_m2": 2.87, "asymmetry": 0.06, "isotope": "2H", "quadrupole_coupling_size_MHz": 0.198, "highest_NQR_line_MHz": 0.152}, "H8": {"Vzz_1e21_V_per_m2": 2.88, "asymmetry": 0.08, "isotope": "2H", "quadrupole_coupling_size_MHz": 0.199, "highest_NQR_line_MHz": 0.153}, "H9": {"Vzz_1e21_V_per_m2": 3.45, "asymmetry": 0.16, "isotope": "2H", "quadrupole_coupling_size_MHz": 0.238, "highest_NQR_line_MHz": 0.188}, "H10": {"Vzz_1e21_V_per_m2": 3.7, "asymmetry": 0.15, "isotope": "2H", "quadrupole_coupling_size_MHz": 0.255, "highest_NQR_line_MHz": 0.201}, "N1": {"Vzz_1e21_V_per_m2": -8.45, "asymmetry": 0.28, "Vzz_axis": "at 73° to the line to its nearest atom, an H", "isotope": "14N", "quadrupole_coupling_size_MHz": 4.18, "highest_NQR_line_MHz": 3.42}, "N2": {"Vzz_1e21_V_per_m2": -8.57, "asymmetry": 0.26, "Vzz_axis": "at 71° to the line to its nearest atom, an H", "isotope": "14N", "quadrupole_coupling_size_MHz": 4.24, "highest_NQR_line_MHz": 3.46}, "F1": {"Vzz_1e21_V_per_m2": 28.8, "asymmetry": 0.16}, "F2": {"Vzz_1e21_V_per_m2": 29.0, "asymmetry": 0.17}, "F3": {"Vzz_1e21_V_per_m2": 29.1, "asymmetry": 0.15}, "F4": {"Vzz_1e21_V_per_m2": 28.9, "asymmetry": 0.14}, "F5": {"Vzz_1e21_V_per_m2": 29.0, "asymmetry": 0.17}, "F6": {"Vzz_1e21_V_per_m2": 28.9, "asymmetry": 0.15}, "F7": {"Vzz_1e21_V_per_m2": 28.9, "asymmetry": 0.13}, "F8": {"Vzz_1e21_V_per_m2": 29.0, "asymmetry": 0.13}}}, "structure": {"cell": {"a": 7.15, "b": 8.44, "c": 13.045, "beta": 95.65}, "sites": [["C", "2a", 0.0112, 0, 0.1739], ["C", "2a", 0.0129, 0.3396, 0.3556], ["C", "2a", 0.0226, 0.6519, 0.7876], ["C", "2a", 0.0414, 0.1859, 0.3179], ["C", "2a", 0.0721, 0.9549, 0.7065], ["C", "2a", 0.0978, 0.8845, 0.2349], ["C", "2a", 0.1116, 0.7731, 0.8487], ["C", "2a", 0.1308, 0.0641, 0.3783], ["C", "2a", 0.1335, 0.9215, 0.8094], ["C", "2a", 0.1547, 0.9159, 0.3387], ["C", "2a", 0.3635, 0.418, 0.6488], ["C", "2a", 0.3681, 0.4232, 0.1889], ["C", "2a", 0.3819, 0.2709, 0.1508], ["C", "2a", 0.386, 0.5694, 0.6134], ["C", "2a", 0.4116, 0.3811, 0.7527], ["C", "2a", 0.4341, 0.4601, 0.2909], ["C", "2a", 0.4646, 0.6887, 0.6807], ["C", "2a", 0.4767, 0.1508, 0.2137], ["C", "2a", 0.4871, 0.4943, 0.822], ["C", "2a", 0.4877, 0.8447, 0.6442], ["H", "2a", 0.2058, 0.3195, 0.0241], ["H", "2a", 0.2521, 0.127, 0.0397], ["H", "2a", 0.2973, 0.5131, 0.1396], ["H", "2a", 0.3053, 0.3263, 0.597], ["H", "2a", 0.3442, 0.5998, 0.5337], ["H", "2a", 0.3863, 0.2628, 0.7809], ["H", "2a", 0.4179, 0.5799, 0.3188], ["H", "2a", 0.4421, 0.8713, 0.5643], ["H", "2a", 0.4773, 0.3461, 0.9439], ["H", "2a", 0.4905, 0.0348, 0.0232], ["N", "2a", 0.3023, 0.2383, 0.0508], ["N", "2a", 0.4676, 0.9511, 0.0759], ["F", "2a", 0.0371, 0.4657, 0.9258], ["F", "2a", 0.0684, 0.3768, 0.4532], ["F", "2a", 0.0985, 0.0997, 0.6708], ["F", "2a", 0.1308, 0.7427, 0.1961], ["F", "2a", 0.1766, 0.7455, 0.9467], ["F", "2a", 0.1952, 0.0906, 0.476], ["F", "2a", 0.2144, 0.0368, 0.868], ["F", "2a", 0.2352, 0.8012, 0.3974]], "relaxed_in": "r²SCAN+rVV10", "starting_structure": "a measured one from the Crystallography Open Database"}, "ground_state": {"method": "r²SCAN+rVV10", "program": "dft", "energy_above_hull_meV_per_atom": 333, "magnetic_order": "none"}, "notes_on_the_results": {"notes": ["By Löwdin's projections, N1's p orbital along the axis of Vzz holds 1.71 electrons, and the two across it 1.27 each on average; N2's p orbital along the axis of Vzz holds 1.72 electrons, and the two across it 1.27 each on average. These counts move charge from anions to cations, so they compare only between sites with like neighbours, and to about 0.03 electron. In our tests such counts followed large changes of a gradient, but not always those of about 10%.", "The remaining notes are on the crystal's structure and ground state.", "Its volume ends 6% smaller than in the measured structure from which it began. The calculation leaves out thermal and zero-point expansion."]}, "run_times": {"this_property": ["r²SCAN+rVV10 single point with electric field gradients (80 atoms, 48 k-points): 79 s on 16 vCPUs (Intel Xeon).", "r²SCAN+rVV10 single point (80 atoms, 48 k-points): 2.1 min on 16 vCPUs (Intel Xeon).", "Together these used 54 vCPU-minutes."]}}